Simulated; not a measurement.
{"formula": "PtZnSn", "space_group": "Pnma", "property": "plasma frequency and Fermi velocity", "method": {"name": "r²SCAN", "program": "The DFT code and BoltzTraP2 26.3.1", "known_error": "In our tests on 28 metals, its plasma frequencies missed the measured ones by 13% in the median and were mostly too high, most of all in the magnets Fe and FeSn, at 1.7 and 2.6 times the measured."}, "notes": ["BoltzTraP2 interpolated the bands from 2640 irreducible k-points. The sums over the Fermi surface are at 300 K, without spin–orbit coupling. The plasma frequency is Drude's, unscreened. All electrons are taken to have one mean free path λ, which isn't calculated. Correlations that make electrons heavier are left out."], "caution": "The crystal's structure or ground state is in some doubt; see the notes after the results.", "values": {"plasma_frequency_eV": 6.35, "rms_fermi_velocity_1e5_m_per_s": 9.17, "resistivity_times_mean_free_path_1e-16_ohm_m2": 11.8, "lowest_plasma_frequency_eV": 6.01, "highest_plasma_frequency_eV": 6.93, "resistivity_times_mean_free_path_along_best_axis_1e-16_ohm_m2": 10.2, "resistivity_times_mean_free_path_along_worst_axis_1e-16_ohm_m2": 12.9}, "structure": {"cell": {"a": 8.795, "b": 4.407, "c": 6.095}, "sites": [["Pt", "4c", 0.1192, 0.25, 0.2516], ["Zn", "4c", 0.3854, 0.25, 0.9936], ["Sn", "4c", 0.3644, 0.25, 0.5007]], "relaxed_in": "r²SCAN", "starting_structure": "a calculated one from the Alexandria database"}, "ground_state": {"method": "r²SCAN", "program": "dft", "energy_above_hull_meV_per_atom": 27, "magnetic_order": "none"}, "notes_on_the_results": {"notes": ["The plasma frequency is 6.93 eV along b, 6.07 along c and 6.01 along a, with a root mean square of 6.35. On their own k-mesh, these sums have 0.36 states per eV and atom at the Fermi level.", "The resistivity times λ is 10.2 × 10⁻¹⁶ Ω m² along b, 12.9 along a and 12.9 along c, with a harmonic mean of 11.8.", "The remaining notes are on the crystal's structure and ground state.", "Another structure of this formula, one from OQMD in space group F-43m, lies 19 meV per atom below the crystal."]}, "run_times": {"this_property": ["r²SCAN single point with band energies, 11 runs (12 atoms, 210 k-points): from 15 s (bands at 320 k-points) to 55 s (bands at 1,038 k-points) on 16 vCPUs (Intel Xeon), summing to 6.0 min.", "BoltzTraP2, band interpolation and Boltzmann transport, 5 runs (12 atoms, 10 bands): from 14 s (69 irreducible k-points) to 52 s (2,640 irreducible k-points) on 4 vCPUs (Intel Xeon), summing to 2.2 min.", "Together these used 1.7 vCPU-hours."]}}